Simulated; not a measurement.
{"formula": "HgCdTe2", "space_group": "Pmn2_1", "property": "spontaneous polarisation and its reversal", "method": {"name": "r²SCAN+rVV10, with a search for a non-polar structure from which the Berry phase could be followed, at 0 K", "program": "The DFT code, with our own scripts for that search", "known_error": "In our tests on eight crystals a second program repeated the reference's energy within about 4 meV per atom, but those references all had sound paths to their crystals, and lay less than 200 meV per atom above them."}, "notes": ["The reference was relaxed with its symmetry held, and is given with its own axes, origin and order of sites.", "Of four far references that were found, DFT was given only the two that a learned potential, PET-OMat, chose after relaxing each itself. No value here is the potential's.", "The values leave out spin–orbit coupling.", "The remaining notes are on the crystal's structure and ground state.", "The ground state's two gaps alone don't show whether spin–orbit coupling has inverted the bands.", "With spin–orbit coupling a gap in r²SCAN+rVV10 is usually too narrow, unless the bands are inverted, so it needn't be nearer the real one than the gap without."], "caution": "Some of these results are doubtful; see the notes after them.", "structure": {"cell": {"a": 4.604, "b": 7.965, "c": 7.568}, "sites": [["Hg", "2a", 0, 0.0829, 0], ["Cd", "2a", 0, 0.4177, 0.4997], ["Te", "2a", 0, 0.0841, 0.3739], ["Te", "2a", 0, 0.4173, 0.8729]], "relaxed_in": "r²SCAN+rVV10", "starting_structure": "a calculated one from the Alexandria database"}, "values": {"spontaneous_polarisation_μC_per_cm2": null, "switching_barrier_upper_bound_meV_per_atom": null, "polar_well_depth_upper_bound_meV_per_atom": null, "ideal_switching_field_upper_bound_MV_per_cm": null, "reference_energy_above_the_crystal_meV_per_atom": 145, "reference_structure": {"space_group": "Pmmn", "origin_choice": 2, "cell": {"a": 4.839, "b": 6.73, "c": 8.366}, "sites": [["Hg", "2a", 0.25, 0.25, 0.0825], ["Cd", "2b", 0.25, 0.75, 0.4168], ["Te", "2a", 0.25, 0.25, 0.4166], ["Te", "2b", 0.25, 0.75, 0.0826]]}}, "ground_state": {"method": "r²SCAN+rVV10", "program": "dft", "energy_above_hull_meV_per_atom": 9, "magnetic_order": "none"}, "notes_on_the_results": {"notes": ["No polarisation or barrier is given. The reference is a non-polar structure halfway to the reversed crystal, but it has no gap, or one under 0.15 eV, in r²SCAN+rVV10 (whose gaps are usually too narrow). Each atom is taken straight to a nearby place of its kind in the reversed copy, so routes on which a group turns far, and most on which layers slide, aren't tried.", "With no firm path to it, a reference this high says little of how firmly the crystal is polar, and no depth is given for the polar well.", "The search went on to far references, which take a large shear, or a shift of over 1.2 Å for some atom or 0.56 Å as a root mean square. Their paths' values are printed only for comparison, since a real crystal may well not switch by so long a route.", "A far one, in space group Pnnm, lies 69.9 meV per atom above the crystal. It gives no firm polarisation, since on the way to it the gap closes, or falls under 0.15 eV, in r²SCAN+rVV10 (whose gaps are usually too narrow). Followed across the little gap that is left, its path gives a polarisation of 43.6 μC/cm² along −c and a barrier of at most 196 meV per atom, which are too unsure to be given as values.", "A far one, in space group P4/mmm, lies 99.3 meV per atom above the crystal. It gives no polarisation, since it has no gap, or one under 0.15 eV, in r²SCAN+rVV10 (whose gaps are usually too narrow).", "The remaining notes are on the crystal's structure and ground state.", "In r²SCAN+rVV10, a gap as narrow as this crystal's is often half the real one, or less."]}, "run_times": {"this_property": ["r²SCAN+rVV10 relaxation, 8 runs (8 atoms): from 8 s (90 k-points, 4 steps) to 20 s (300 k-points, 5 steps) on 16 vCPUs (AMD EPYC), summing to 1.7 min.", "The learned potential PET-OMat, screening of polarisation-switching paths (8 atoms, 4 paths): 23 s on 4 vCPUs (AMD EPYC).", "r²SCAN+rVV10 single point, 2 runs (8 atoms): 11 s (168 k-points) and 11 s (392 k-points) on 4 vCPUs (AMD EPYC).", "r²SCAN+rVV10 single point with band energies (8 atoms, 90 k-points, bands at 121 k-points): 10 s on 16 vCPUs (AMD EPYC).", "r²SCAN+rVV10 single point with band energies, 2 runs (8 atoms, 90 k-points): 12 s (bands at 10 k-points) and 15 s (bands at 31 k-points) on 4 vCPUs (AMD EPYC).", "r²SCAN+rVV10 single point with Berry-phase polarisation, 10 runs (8 atoms, 200 k-points): 57 s to 1.7 min each on 4 vCPUs (AMD EPYC), summing to 14 min.", "Together these used 91 vCPU-minutes."]}}